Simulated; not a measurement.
{"formula": "UPdGe", "space_group": "Pnma", "property": "surface energy and work function", "of": {"face": "(1 0 1)", "termination": "U2PdGe, with PdGe at 0.83 Å beneath it as cut"}, "method": {"name": "r²SCAN on a slab", "program": "dft", "known_error": "In our r²SCAN tests on four faces of Fe and Ni, work functions were 0.25 to 1.0 eV too low, and Fe's mean surface energy matched measurement; other magnets' are untested."}, "notes": ["The slab was started in the crystal's magnetic order, and no other was tried at the face.", "Its f electrons can settle in other orbitals than the crystal's, which isn't checked directly. In our tests that moved a metal's surface energy by about 0.1 J/m², and made an oxide's far too high.", "The surface stress is rough: in our test on one face of a metal, it went from 0.8 to 1.9 N/m with the mesh and the thickness.", "The moments are sizes, for each element's outermost atoms, however deep those lie. Each is within a sphere whose radius is about 0.4 of its atom's shortest bond, so a change in that bond at the face changes the value by that alone.", "The cut breaks 12.9 U–Ge (3.13 to 3.19 Å), 12.9 U–Pd (3.02 to 3.28 Å), 4.3 Pd–Ge (2.58 Å) and 4.3 U–U (3.62 Å) bonds per nm², for the two new faces together.", "The slab is bare and stoichiometric. A learned potential (PET-OMat) chose its cut and starting positions, from which r²SCAN relaxed it, with its middle held. A reconstruction may have been missed, and no other thickness was tried.", "The values leave out spin–orbit coupling.", "The remaining notes are on the crystal's structure and ground state.", "A partly filled 5f shell has several states in r²SCAN, and a calculation can end in one that is up to 0.1 eV per atom above the lowest, with another gap and another ranking of the magnetic orders. In our tests, r²SCAN's volumes for metals with moments on uranium ran from 4% too small to 7% too large.", "DFT can miss strong correlation in the 5f bands of uranium, so the real states at the Fermi level may be quite different.", "r²SCAN can give a metal moments that are too large, or that the real one lacks, and can choose the wrong order."], "caution": "Some of these results are doubtful; see the notes after them.", "structure": {"cell": {"a": 7.169, "b": 4.5, "c": 7.495}, "sites": [["U", "4c", 0.0065, 0.25, 0.2184], ["Pd", "4c", 0.2931, 0.25, 0.9224], ["Ge", "4c", 0.2094, 0.25, 0.5881]], "relaxed_in": "r²SCAN", "starting_structure": "a calculated one from the Materials Project", "slab": {"atoms": 24, "thickness_A": 10.4, "surface_cell": {"a": 4.5, "b": 10.37, "gamma": 90.0}}}, "values": {"surface_energy_J_per_m2": 1.21, "work_function_eV": 3.13, "tensile_surface_stress_averaged_over_directions_N_per_m": 1.1, "outer_atoms_move_out_from_slab_middle_A": {"U": -0.05, "Pd": -0.32, "Ge": -0.07}, "moment_within_spheres_of_topmost_atoms_μB": {"U": 2.55}, "their_moment_within_spheres_in_the_crystal_μB": {"U": 2.38}}, "ground_state": {"method": "r²SCAN", "program": "dft", "energy_above_hull_meV_per_atom": 0, "magnetic_order": "antiferromagnetic"}, "notes_on_the_results": {"notes": ["Those differ slightly, which adds to the error of any difference between the runs, and can by itself fail a check.", "Another cut of this face gives 1.3 J/m².", "The remaining notes are on the crystal's structure and ground state.", "The ground state's moments on uranium are the spins alone, without the orbital moments that spin–orbit coupling brings. The real moments on uranium, and their order, may be quite different, and in many such metals they vanish."]}, "run_times": {"this_property": ["The learned potential PET-OMat, first guess at the structure, which DFT may not use (12 atoms): 10 s on 4 vCPUs (AMD EPYC).", "The learned potential PET-OMat, screening and relaxations of candidate slabs, 4 runs (at most 96 atoms): from 42 s (1 face) to 7.0 min (14 faces) on 16 vCPUs, summing to 10 min.", "r²SCAN relaxation in a fixed cell, 3 runs (24 atoms, spin-polarised, cell with vacuum): from 20 min (32 k-points, 7 steps) to 50 min (48 k-points, 8 steps) on 16 vCPUs (AMD EPYC), summing to 93 min.", "r²SCAN single point, 5 runs (spin-polarised): from 6.1 min (12 atoms, 960 k-points) to 22 min (24 atoms, 72 k-points, cell with vacuum) on 16 vCPUs, summing to 69 min.", "r²SCAN single point (24 atoms, 96 k-points, spin-polarised, cell with vacuum): 25 min on 32 vCPUs (AMD EPYC).", "r²SCAN relaxation in a fixed cell (24 atoms, 40 k-points, spin-polarised, cell with vacuum, 7 steps): 3.7 min on 16 vCPUs (AMD EPYC).", "r²SCAN single point (24 atoms, 96 k-points, spin-polarised, cell with vacuum): 7.2 min on 16 vCPUs (Intel Xeon).", "Together these used 62 vCPU-hours.", "These runs were for 4 cuts of its faces together."]}}